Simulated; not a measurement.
{"material": "amorphous Ta₀.₉Al₀.₁O₂.₄ on SiGe", "family": "amorphous insulators on silicon, germanium and other cubic channels", "design": {"channel": "SiGe", "host": "Ta", "guest": "Al", "share": 0.1, "nitrogen": 0}, "what": "one cell of amorphous Ta₀.₉Al₀.₁O₂.₄", "formula": "Al3Ta27O72", "method": "Quenched from the melt with the learned potential PET-MAD, which also gave the vibrations, and relaxed with its cell in r²SCAN (our DFT code). The gap with vibrations is from one snapshot, so its difference from the gap at rest is noisy. A gap is at Γ. It passes over one filled level for every 20 anions, and up to as many empty ones that are spread over fewer than ten atoms. The optical permittivity is from r²SCAN in VASP.", "check_against_measurements": {"summary": "This method failed its check, against internal photoemission from one group on 12 channels and photoemission from seven groups on silicon. Between channels, a change in the insulator's conduction edge over the channel's valence edge was 0.68 eV off (root mean square), where 0.5 was allowed and predicting no change gives 0.70. A change of insulator was 0.69 eV off for electrons, against 0.64, and 0.87 for holes, against 0.92. Without silica, both were about twice as far off as predicting no change. Against internal photoemission, the conduction edges of insulators other than silica lay 0.5 eV too low on silicon, on average, and 0.5 eV too high on germanium. Barriers for holes were 0.7 eV too high on average, and Al₂O₃'s and HfO₂'s on silicon 0.9 to 2.3 eV too high. Nine of the alloy channels weren't compared, SiGe among them. The channel's gap, which the barrier for electrons subtracts, is unchecked, as are the density, the permittivity and the bonds.", "properties": {}}, "caveats": ["By our own rule, a cell is partly crystallised if its cations' strongest Bragg peak is over half a perfect crystal's. Glassy ones have 0.15 to 0.4 of it, and some lie between.", "The hybrid's gaps of these glasses can miss those of real films by about 2 eV either way. Silica's is 9.9 eV against a measured 8.9 (Afanas'ev and Stesmans, 2000)."], "quench_ps": 14.4, "partly_crystallised": false, "density_g_cm3": 6.417, "optical_permittivity_zz": 3.776, "gap_ev": {"r2scan": 3.922, "hse06": 4.975, "dielectric_dependent_pbe0": 5.878, "dielectric_dependent_pbe0_with_vibrations": 5.748}, "cations": {"Al": {"anions_around": 4.0, "median_bond_angstrom": 1.746}, "Ta": {"anions_around": 5.407, "median_bond_angstrom": 1.944}}, "largest_force_left_ev_angstrom": 0.048, "structure_from_learned_potential": {"lattice_angstrom": [[11.626, 0.0, 0.0], [0.0, 11.626, 0.0], [0.0, 0.0, 11.626]], "sites_fractional": [["O", 0.1323, 0.7535, 0.8557], ["O", 0.7935, 0.7416, 0.5243], ["O", 0.3454, 0.2099, 0.2584], ["O", 0.7051, 0.9487, 0.8958], ["Ta", 0.7529, 0.0285, 0.762], ["O", 0.1598, 0.3365, 0.3274], ["O", 0.5409, 0.7635, 0.0047], ["O", 0.2153, 0.5106, 0.4687], ["O", 0.7191, 0.6561, 0.2963], ["Ta", 0.0389, 0.7182, 0.7206], ["Al", 0.8246, 0.6565, 0.4007], ["Ta", 0.3804, 0.3723, 0.6878], ["O", 0.7349, 0.8763, 0.6746], ["O", 0.6867, 0.1743, 0.7513], ["Ta", 0.1047, 0.7761, 0.0118], ["O", 0.9054, 0.5537, 0.199], ["O", 0.714, 0.5212, 0.6882], ["Ta", 0.4021, 0.7463, 0.11], ["O", 0.9474, 0.121, 0.1087], ["O", 0.076, 0.5596, 0.7173], ["O", 0.5672, 0.2815, 0.9718], ["O", 0.4107, 0.5086, 0.6222], ["O", 0.1639, 0.2341, 0.0993], ["O", 0.2221, 0.0141, 0.7131], ["Ta", 0.3809, 0.0616, 0.1637], ["O", 0.0365, 0.3337, 0.5264], ["Ta", 0.9895, 0.4835, 0.0641], ["Ta", 0.7639, 0.6144, 0.1476], ["O", 0.0649, 0.2296, 0.7703], ["O", 0.5465, 0.197, 0.4008], ["O", 0.1755, 0.7021, 0.3292], ["O", 0.4147, 0.6913, 0.2564], ["O", 0.5553, 0.0817, 0.1702], ["O", 0.7584, 0.1264, 0.2831], ["Ta", 0.3824, 0.1588, 0.4185], ["Ta", 0.0461, 0.3872, 0.7512], ["O", 0.2073, 0.3699, 0.6662], ["Al", 0.6799, 0.8136, 0.9517], ["Ta", 0.3769, 0.0556, 0.7129], ["Ta", 0.6913, 0.3969, 0.0044], ["O", 0.5838, 0.6978, 0.6026], ["O", 0.8648, 0.3255, 0.3495], ["Ta", 0.4142, 0.2791, 0.9462], ["O", 0.4168, 0.0723, 0.5574], ["O", 0.8657, 0.5314, 0.4727], ["Ta", 0.7865, 0.9172, 0.5166], ["Ta", 0.0653, 0.7938, 0.411], ["Ta", 0.506, 0.6323, 0.894], ["Ta", 0.1004, 0.0855, 0.0682], ["O", 0.7519, 0.2921, 0.1165], ["O", 0.3841, 0.2033, 0.7858], ["O", 0.3645, 0.4076, 0.8455], ["O", 0.5453, 0.3427, 0.6957], ["O", 0.7621, 0.3501, 0.8652], ["O", 0.2201, 0.0226, 0.163], ["O", 0.4161, 0.9068, 0.1233], ["O", 0.4684, 0.9547, 0.7777], ["O", 0.0115, 0.6543, 0.0373], ["O", 0.2405, 0.7619, 0.0949], ["O", 0.7401, 0.3127, 0.5535], ["O", 0.2093, 0.1568, 0.4523], ["O", 0.8252, 0.5032, 0.0094], ["Ta", 0.2406, 0.3625, 0.1845], ["Ta", 0.1925, 0.3547, 0.4851], ["O", 0.3564, 0.3038, 0.5167], ["Ta", 0.305, 0.6135, 0.3657], ["O", 0.3752, 0.1345, 0.0163], ["O", 0.9673, 0.3446, 0.1406], ["O", 0.9389, 0.7352, 0.3399], ["O", 0.4249, 0.0216, 0.3341], ["O", 0.1464, 0.9347, 0.3857], ["O", 0.149, 0.4772, 0.1183], ["O", 0.4215, 0.6754, 0.7676], ["O", 0.5839, 0.4951, 0.8981], ["O", 0.0268, 0.8939, 0.7227], ["O", 0.1223, 0.0654, 0.9124], ["O", 0.3633, 0.3617, 0.0725], ["O", 0.8976, 0.3831, 0.6835], ["O", 0.9434, 0.9275, 0.4591], ["O", 0.6574, 0.7131, 0.834], ["Ta", 0.0613, 0.0521, 0.7519], ["Ta", 0.7043, 0.3435, 0.7126], ["O", 0.0425, 0.912, 0.0594], ["O", 0.0286, 0.0966, 0.5931], ["O", 0.077, 0.7368, 0.5582], ["O", 0.8999, 0.0607, 0.8069], ["Ta", 0.8737, 0.2287, 0.2114], ["O", 0.0263, 0.4277, 0.9073], ["Ta", 0.7217, 0.6808, 0.6797], ["Ta", 0.6135, 0.0759, 0.3177], ["O", 0.6706, 0.9427, 0.4047], ["Al", 0.4428, 0.6551, 0.618], ["O", 0.3903, 0.6153, 0.0075], ["O", 0.6384, 0.5151, 0.1161], ["O", 0.9891, 0.1426, 0.3288], ["O", 0.8848, 0.6986, 0.7434], ["Ta", 0.0676, 0.0687, 0.4405], ["O", 0.3702, 0.6875, 0.4908], ["O", 0.3293, 0.4769, 0.2773], ["O", 0.7645, 0.7487, 0.0579], ["Ta", 0.8782, 0.3776, 0.4992], ["O", 0.7902, 0.0571, 0.5885]]}, "structure_after_r2scan": {"lattice_angstrom": [[11.982, 0.072, -0.185], [0.072, 11.462, 0.069], [-0.185, 0.069, 11.532]], "sites_fractional": [["O", 0.1182, 0.767, 0.8587], ["O", 0.7919, 0.7433, 0.517], ["O", 0.3372, 0.2047, 0.2652], ["O", 0.7066, 0.9534, 0.8864], ["Ta", 0.7586, 0.0328, 0.7546], ["O", 0.1551, 0.3359, 0.3327], ["O", 0.5485, 0.7643, 0.0001], ["O", 0.2209, 0.5112, 0.4683], ["O", 0.7241, 0.6568, 0.285], ["Ta", 0.0307, 0.7279, 0.7194], ["Al", 0.8258, 0.6588, 0.3939], ["Ta", 0.3819, 0.3739, 0.6882], ["O", 0.7359, 0.8805, 0.6654], ["O", 0.6821, 0.1717, 0.7386], ["Ta", 0.1095, 0.7738, 0.0186], ["O", 0.908, 0.5551, 0.1956], ["O", 0.7152, 0.5237, 0.6803], ["Ta", 0.4114, 0.7416, 0.104], ["O", 0.939, 0.1136, 0.1107], ["O", 0.0785, 0.5648, 0.7229], ["O", 0.5619, 0.2909, 0.9854], ["O", 0.4124, 0.5106, 0.6184], ["O", 0.1544, 0.2245, 0.1098], ["O", 0.2122, 0.02, 0.7269], ["Ta", 0.3775, 0.0558, 0.1672], ["O", 0.0431, 0.3511, 0.5389], ["Ta", 0.9892, 0.4795, 0.0666], ["Ta", 0.7694, 0.6163, 0.1369], ["O", 0.0777, 0.2318, 0.7688], ["O", 0.5348, 0.1942, 0.4173], ["O", 0.1722, 0.7007, 0.3223], ["O", 0.4124, 0.6818, 0.2511], ["O", 0.5469, 0.0945, 0.1798], ["O", 0.7501, 0.1417, 0.2924], ["Ta", 0.3784, 0.1471, 0.4282], ["Ta", 0.0495, 0.3968, 0.7513], ["O", 0.2151, 0.3756, 0.672], ["Al", 0.6789, 0.8178, 0.9446], ["Ta", 0.3643, 0.0509, 0.7265], ["Ta", 0.6937, 0.396, 0.9991], ["O", 0.5841, 0.7005, 0.593], ["O", 0.8779, 0.3173, 0.3581], ["Ta", 0.4138, 0.2803, 0.9519], ["O", 0.4033, 0.0563, 0.5688], ["O", 0.8638, 0.5314, 0.4689], ["Ta", 0.7938, 0.921, 0.5092], ["Ta", 0.064, 0.7898, 0.4081], ["Ta", 0.5152, 0.6333, 0.8857], ["Ta", 0.0909, 0.0762, 0.0798], ["O", 0.7557, 0.2931, 0.1154], ["O", 0.3865, 0.2042, 0.7893], ["O", 0.3777, 0.4133, 0.8468], ["O", 0.544, 0.3421, 0.6887], ["O", 0.7572, 0.3403, 0.8614], ["O", 0.2248, 0.0148, 0.1644], ["O", 0.4249, 0.9041, 0.125], ["O", 0.4427, 0.9446, 0.8026], ["O", 0.0218, 0.649, 0.039], ["O", 0.2549, 0.7566, 0.0788], ["O", 0.7463, 0.3161, 0.5552], ["O", 0.2085, 0.1537, 0.459], ["O", 0.827, 0.5002, 0.0054], ["Ta", 0.237, 0.3522, 0.1916], ["Ta", 0.1934, 0.3547, 0.4907], ["O", 0.3522, 0.2983, 0.523], ["Ta", 0.3019, 0.6129, 0.3604], ["O", 0.3752, 0.1308, 0.0188], ["O", 0.9634, 0.3395, 0.1452], ["O", 0.9375, 0.7354, 0.3363], ["O", 0.4249, 0.0156, 0.3399], ["O", 0.1487, 0.93, 0.3972], ["O", 0.1433, 0.4673, 0.1215], ["O", 0.4305, 0.6823, 0.7587], ["O", 0.5943, 0.495, 0.8797], ["O", 0.0209, 0.8993, 0.7084], ["O", 0.1049, 0.0573, 0.9232], ["O", 0.3491, 0.3561, 0.0728], ["O", 0.9039, 0.3875, 0.6884], ["O", 0.947, 0.9274, 0.4552], ["O", 0.6599, 0.7174, 0.8255], ["Ta", 0.0557, 0.0633, 0.7544], ["Ta", 0.6966, 0.349, 0.7072], ["O", 0.047, 0.9019, 0.0866], ["O", 0.0235, 0.1062, 0.5907], ["O", 0.0726, 0.7298, 0.5557], ["O", 0.901, 0.0709, 0.8052], ["Ta", 0.8735, 0.2242, 0.2146], ["O", 0.0252, 0.4249, 0.9087], ["Ta", 0.7205, 0.6868, 0.6715], ["Ta", 0.611, 0.0864, 0.325], ["O", 0.6746, 0.9458, 0.4003], ["Al", 0.447, 0.6577, 0.6094], ["O", 0.4072, 0.6108, 0.9998], ["O", 0.6429, 0.5224, 0.1012], ["O", 0.9962, 0.135, 0.322], ["O", 0.8824, 0.7013, 0.7374], ["Ta", 0.0702, 0.0665, 0.4441], ["O", 0.3682, 0.6915, 0.4837], ["O", 0.3238, 0.4705, 0.2788], ["O", 0.771, 0.7535, 0.0478], ["Ta", 0.8835, 0.3784, 0.5056], ["O", 0.7991, 0.0613, 0.5823]]}, "run_times": ["r²SCAN and HSE06 on the channel's crystal in our DFT code (8 atoms): 40 s on 16 vCPUs (AMD EPYC).", "melt, quench and vibrations of the glass with PET-MAD, 6 runs (102 atoms): 797 to 1,451 s each on 4 vCPUs (AMD EPYC, Intel Xeon).", "r²SCAN relaxation of the glass in our DFT code, 6 runs (102 atoms): 92 to 294 s each on 16 vCPUs (AMD EPYC).", "levels of the glass in our DFT code, once with HSE06 and twice with dielectric-dependent PBE0, 6 runs (102 atoms): 207 to 438 s each on 16 vCPUs (AMD EPYC, Intel Xeon).", "melt and quench of the insulator on the channel with PET-MAD, 10 runs (220 atoms): 564 to 1,310 s each on 16 vCPUs (AMD EPYC, Intel Xeon).", "r²SCAN relaxation of the stack in our DFT code, 10 runs (220 atoms): 150 to 591 s each on 16 vCPUs (AMD EPYC, Intel Xeon)."]}